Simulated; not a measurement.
{"formula": "B6Sb", "space_group": "R-3m", "property": "vacancy", "of": {"defect": "B vacancy", "site": ["B", "18h", 0.1418, 0.8582, 0.5275], "charge": 0}, "method": {"name": "r²SCAN supercell, relaxed in a fixed cell", "program": "dft", "known_error": "In 25 pure metals the vacancy's energy was 0.3 eV from the measured one on average and up to 1.1 eV off, and five vacancies other than O's in compounds with a gap were 0.2 to 1.1 eV too low; no alloy or metallic compound was checked, and of magnetic compounds only two oxides, whose O vacancies were 0.3 and 0.9 eV too high."}, "notes": ["It is in a supercell of 112 atoms that repeats every 11.0 Å.", "Only the neutral defect was calculated, though in a crystal with a gap a charged one may cost less.", "An element's sites are numbered in the order in which the structure lists them.", "The values leave out spin–orbit coupling.", "The remaining notes are on the crystal's structure and ground state.", "The gap in r²SCAN is typically 20 to 30% too narrow, by our tests."], "caution": "Some of these results are doubtful; see the notes after them.", "structure": {"cell": {"a": 6.444, "c": 12.062}, "sites": [["B", "18h", 0.1015, 0.8985, 0.3806], ["B", "18h", 0.1418, 0.8582, 0.5275], ["Sb", "6c", 0, 0, 0.1104]], "relaxed_in": "r²SCAN", "starting_structure": "a calculated one from the Open Quantum Materials Database"}, "values": {"formation_energy_with_its_atom_put_in_its_element_eV": 4.0, "the_same_with_no_atom_moved_eV": 4.78, "element_as": "α-rhombohedral B (space group R-3m)", "change_of_net_moment_muB": 1.0}, "ground_state": {"method": "r²SCAN", "program": "dft", "energy_above_hull_meV_per_atom": 1, "magnetic_order": "none"}, "notes_on_the_results": {"notes": ["Of the sites that DFT relaxed, the cheapest is B2.", "Relaxing moves the nearest atoms: 5 B by between 0.26 Å inwards and 0.22 Å outwards. The only distance that shortens by 0.4 Å or more, to under 3.6 Å, is B–B, from 2.74 to 2.15 Å.", "The crystal's gap in r²SCAN is 2.29 eV, and the vacancy leaves 1.0 electrons in it, about 0.4 eV above the valence band, and 1.0 empty states in it, about 1.2 eV above the valence band, and 2.0 empty states in it, about 1.8 eV above the valence band.", "A learned potential (PET-OMat) gave DFT its first guesses, and found no other low minimum by pushing the atoms around this vacancy. From the undistorted crystal, DFT reached the same energy. Also relaxed: B1, 0.49 eV higher (its largest move is B's 0.48 Å and its highest filled level lies about 1.0 eV above the valence band).", "The crystal lies above a mixture that has elemental B, so B's chemical potential in it may be above the element's, which would raise the energy by as much."]}, "run_times": {"this_property": ["The learned potential PET-OMat, relaxations of a supercell with a vacancy (111 atoms, 2 defect positions): 70 s on 16 vCPUs (AMD EPYC).", "r²SCAN relaxation in a fixed cell, 9 runs (9 k-points): from 48 s (111 atoms, 7 steps) to 2.0 min (111 atoms, spin-polarised, 4 steps) on 16 vCPUs (Intel Xeon), summing to 11 min.", "r²SCAN single point, 11 runs (111 atoms, spin-polarised): from 29 s (9 k-points) to 2.3 min (3×3×3 k-mesh) on 16 vCPUs, summing to 12 min.", "r²SCAN single point, 2 runs (14 atoms): 7 s (72 k-points) and 10 s (6×6×6 k-mesh) on 4 vCPUs (Intel Xeon).", "Together these used 6.5 vCPU-hours.", "Its runs, timed or not, include those on the perfect crystal, but not any shared ones behind its element's energy."]}}